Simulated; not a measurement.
{"material": "amorphous In₃₆Sn₃₅Si₂₉ oxide", "family": "amorphous oxide semiconductors", "design": {"base": "In", "second": "Sn", "second_percent": 35, "third": "Si", "third_percent": 29, "fourth": null, "fourth_percent": 0}, "nominal_atomic_percent": {"In": 12.77, "O": 64.54, "Si": 10.28, "Sn": 12.41}, "method": "One cell of this glass, which learned potentials quenched from the melt and DFT then relaxed. One cell's values scatter about the glass's. Springs kept the hot anions from pairing. So fast a quench leaves more disorder than a real glass has, and the composition may really crystallise or unmix. VASP then calculated the cells in r²SCAN+rVV10 at one k-point, without spin. A cell counts as relaxed if no force is over 0.15 eV/Å. A learned potential proposes how the ions follow a strain or a field, and directions in which it slides are pinned. That can leave one cell's modulus a fifth too high. The moduli are Voigt's averages, an upper bound. Neighbours are counted within 1.32 times the cation's usual distance to its three nearest anions, and their means are over the cations. The mean bond length averages each kind of bond's median. The formation energy is from the elements' crystals and molecules, whose runs had their own cutoff and k-meshes, with no correction. The electrons' responses are plain r²SCAN's. ε∞ is from our DFT code, by perturbation theory on a 3×3×3 mesh, with the cells as VASP had relaxed them. The ions' part of κ is VASP's, with Born charges from a finite field at one k-point. The spectrum is VASP's, of independent electrons on a 3×3×3 mesh, with the empty bands raised by HSE06's shift. Tauc's line is fitted where α is 30,000 to 200,000 per cm, and no gap is given where it ends well below the cells' lowest transitions. The index is at 633 nm, from our DFT code's ε∞, with that spectrum's dispersion.", "check_against_measurements": {"summary": "Against measurements on dense films and bulk glasses of oxides and oxynitrides, this method's mean error, and its root-mean-square error in a change, were: density 1% low and 5% (45 cases); Young's modulus 18% low and 21% (29 cases); index 1% high and 3% (34 cases); dielectric constant κ 3% low and 37% (76 cases); Tauc gap 13% low and 23% (31 cases, and 1 with no value). Over amorphous materials of all sorts, they were 1% high and 2% for 50 bond lengths, and 1% high and 13% for 53 coordination numbers. No formation energy or thermal conductivity was compared. Those cases had ε∞ from VASP's finite field at one k-point, so the index and κ with our DFT code's ε∞ haven't been compared with measurements.", "properties": {"density": {"bar": "met", "least_change_taken_as_resolved": "12%"}, "Young's modulus": {"bar": "missed, with an error in a change of 21% (23% among films), against a bar of 11% and 64% for predicting no change", "least_change_taken_as_resolved": "26%"}, "refractive index": {"bar": "missed, with an error in a change of 4.1% among films, against a bar of 3.5% and 19% for predicting no change", "least_change_taken_as_resolved": "7%"}, "dielectric constant κ": {"bar": "missed, with an error in a change of 37% (45% among films), against a bar of 15% and 90% for predicting no change", "least_change_taken_as_resolved": "57%"}, "mean bond length": {"bar": "missed, with an error in a change of 2.7% among films, against a bar of 2% and 22% for predicting no change", "least_change_taken_as_resolved": "4%"}, "mean coordination number": {"bar": "missed, with an error in a change of 13% (15% among films), against a bar of 10% and 69% for predicting no change", "least_change_taken_as_resolved": "17%"}}}, "atoms_in_the_cell": {"In": 12, "O": 62, "Si": 10, "Sn": 12}, "density_g_per_cm3": 5.589, "youngs_modulus_gpa": 110.718, "mean_coordination": 5.294, "mean_bond_length_angstrom": 2.017, "formation_energy_ev_per_atom": -2.102, "static_dielectric_constant": 12.356, "refractive_index": 1.956, "bulk_modulus_gpa": 93.656, "shear_modulus_gpa": 42.487, "electronic_dielectric_constant": 3.691, "hse06_gap_between_levels_at_gamma_ev": 2.742, "failures": [], "structure_from_the_learned_potential": {"cubic_cell_side_angstrom": 10.734, "positions_angstrom": {"In": [[2.73, 6.282, 9.596], [7.389, 8.936, 1.889], [9.791, 1.137, 1.954], [8.843, 3.866, 10.006], [5.906, 4.151, 4.401], [3.44, 4.59, 6.132], [4.472, 10.184, 3.676], [7.27, 0.818, 4.545], [8.617, 6.173, 2.795], [5.987, 2.526, 7.695], [0.986, 6.054, 4.263], [2.069, 1.583, 7.741]], "O": [[6.94, 4.809, 2.635], [0.593, 1.192, 3.418], [10.204, 2.818, 6.363], [5.379, 10.378, 8.384], [8.24, 7.01, 6.167], [7.629, 1.555, 9.299], [4.779, 4.102, 1.417], [4.826, 6.167, 10.156], [4.841, 3.851, 9.027], [7.077, 4.167, 0.185], [8.719, 10.4, 7.84], [2.164, 4.445, 10.434], [2.038, 7.426, 0.307], [3.108, 1.454, 9.708], [3.334, 0.802, 2.838], [6.438, 10.26, 3.063], [5.642, 4.327, 6.51], [9.365, 10.661, 10.55], [7.441, 1.608, 6.441], [9.888, 7.979, 9.811], [9.318, 5.632, 8.399], [6.099, 2.271, 3.483], [2.105, 3.685, 7.443], [3.636, 9.552, 0.58], [8.829, 2.073, 3.636], [4.007, 6.153, 7.806], [9.98, 0.244, 5.59], [1.887, 0.961, 5.552], [0.783, 9.457, 4.225], [8.003, 4.46, 5.053], [7.881, 3.574, 7.999], [7.379, 7.599, 3.73], [8.077, 9.419, 5.461], [4.608, 5.96, 4.499], [10.09, 2.869, 0.83], [10.431, 7.407, 3.097], [6.67, 10.081, 0.024], [10.22, 5.522, 0.067], [7.626, 7.04, 1.084], [10.215, 4.818, 2.847], [5.397, 10.66, 5.52], [0.232, 0.767, 8.149], [1.11, 9.379, 1.658], [5.838, 8.001, 5.993], [1.546, 9.701, 9.758], [3.898, 3.286, 4.645], [3.662, 8.268, 4.033], [2.469, 6.13, 2.839], [0.918, 6.187, 8.575], [3.473, 9.418, 6.83], [10.41, 5.334, 5.736], [10.462, 8.783, 7.096], [2.338, 6.429, 5.881], [9.394, 9.776, 2.496], [10.37, 3.152, 8.855], [7.806, 1.38, 1.164], [1.187, 3.736, 4.366], [4.118, 1.433, 7.153], [5.166, 1.736, 0.447], [4.901, 7.099, 2.049], [2.186, 3.001, 1.763], [6.673, 6.0, 8.413]], "Si": [[0.066, 8.966, 2.83], [9.341, 9.733, 6.466], [5.233, 5.441, 8.723], [3.884, 6.786, 3.246], [0.657, 0.255, 4.771], [4.611, 10.598, 6.941], [7.836, 0.486, 10.496], [7.291, 7.962, 5.316], [10.267, 6.493, 9.444], [2.079, 9.022, 0.389]], "Sn": [[4.658, 0.056, 10.197], [0.714, 4.264, 1.183], [2.44, 2.303, 3.713], [9.108, 1.76, 7.694], [3.915, 7.649, 6.025], [10.45, 9.719, 8.997], [7.78, 5.278, 6.932], [5.993, 5.785, 1.038], [3.587, 3.064, 0.131], [6.463, 2.825, 1.632], [0.265, 4.477, 7.458], [9.832, 3.556, 4.55]]}}, "structure_relaxed_by_dft": {"cubic_cell_side_angstrom": 10.658, "positions_angstrom": {"In": [[2.855, 6.318, 9.532], [7.395, 8.919, 1.788], [9.795, 1.269, 1.921], [8.918, 3.912, 10.117], [5.869, 4.14, 4.467], [3.11, 4.442, 5.866], [4.418, 9.932, 3.596], [7.184, 0.786, 4.484], [8.536, 6.096, 2.577], [5.959, 2.51, 7.64], [0.69, 6.23, 4.377], [2.099, 1.494, 7.7]], "O": [[6.829, 4.827, 2.612], [0.601, 1.209, 3.453], [10.233, 2.755, 6.413], [5.292, 10.074, 8.332], [8.3, 7.074, 6.001], [7.47, 1.541, 9.166], [4.731, 4.106, 1.344], [4.907, 6.114, 9.804], [4.814, 3.778, 8.97], [7.072, 4.155, 0.169], [8.63, 10.31, 7.8], [2.213, 4.513, 10.431], [2.036, 7.379, 0.35], [3.069, 1.393, 9.663], [3.263, 0.642, 2.808], [6.357, 10.18, 2.966], [5.298, 4.333, 6.624], [9.367, 0.079, 10.429], [7.374, 1.613, 6.368], [9.88, 8.033, 9.901], [9.258, 5.646, 8.683], [6.081, 2.288, 3.469], [2.163, 3.617, 7.517], [3.671, 9.462, 0.596], [8.781, 2.064, 3.645], [3.898, 6.185, 7.598], [9.892, 0.218, 5.563], [1.906, 0.88, 5.561], [0.757, 9.369, 4.166], [7.906, 4.408, 5.112], [7.933, 3.596, 7.929], [7.391, 7.576, 3.564], [7.945, 9.406, 5.383], [4.341, 5.754, 4.362], [10.191, 3.105, 1.055], [10.293, 7.431, 2.966], [6.689, 10.048, 0.023], [10.26, 5.653, 0.372], [7.514, 7.013, 0.937], [10.143, 4.877, 3.109], [5.345, 10.487, 5.442], [0.235, 0.763, 8.084], [1.093, 9.412, 1.577], [5.749, 7.783, 5.7], [1.634, 9.593, 9.599], [3.953, 3.059, 4.658], [3.44, 8.052, 3.902], [2.166, 5.9, 2.751], [0.952, 6.171, 8.656], [3.41, 9.261, 6.697], [10.207, 5.279, 6.017], [10.365, 8.684, 7.042], [2.132, 6.373, 5.802], [9.316, 9.826, 2.427], [10.34, 3.069, 8.952], [7.832, 1.522, 1.094], [1.275, 3.705, 4.501], [4.142, 1.319, 7.157], [5.148, 1.714, 0.451], [4.647, 6.909, 1.892], [2.273, 2.977, 1.799], [6.634, 6.001, 8.068]], "Si": [[0.043, 8.988, 2.732], [9.219, 9.631, 6.422], [5.208, 5.286, 8.238], [3.645, 6.58, 3.091], [0.656, 0.226, 4.777], [4.58, 10.407, 6.875], [7.809, 0.559, 10.4], [7.242, 7.912, 5.148], [10.294, 6.532, 9.618], [2.108, 8.982, 0.365]], "Sn": [[4.665, 0.042, 10.112], [0.98, 4.497, 1.457], [2.47, 2.192, 3.677], [9.017, 1.757, 7.663], [3.817, 7.481, 5.923], [10.412, 9.673, 8.922], [8.095, 5.361, 6.925], [5.9, 5.754, 0.855], [3.581, 3.054, 0.049], [6.4, 2.86, 1.63], [0.357, 4.403, 7.64], [9.765, 3.488, 4.632]]}}, "run_times": ["r²SCAN response to a field in our DFT code, 4 runs (96 to 101 atoms): 29 to 34 s each on one H100."]}